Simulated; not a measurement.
{"formula": "FePt", "space_group": "P4/mmm", "property": "dilute substitutional solute", "of": {"solute": "Ti"}, "method": {"name": "r²SCAN supercell, relaxed in a fixed cell and corrected for its strain", "program": "dft", "known_error": "In pure non-magnetic metals, plain r²SCAN missed 22 measured heats of solution by 0.13 eV on average and up to 0.5, 32 changes of volume by 0.6 Å³ and up to 3.8, with transition metals' the worst, and 18 bindings with a vacancy by 0.07 eV and up to 0.2, and all three heats at saturation were 0.3 to 0.7 eV too high; no compound was checked; no magnet was checked in this functional."}, "notes": ["Those differ slightly, which adds to the error of any difference between the runs, and can by itself fail a check.", "One atom of Ti took the place of one of Fe or Pt in a ferromagnetic supercell of 64 atoms that repeats every 10.7 Å, and the atoms were relaxed in the fixed cell. Each of two unlike sites was calculated.", "No site between the atoms was calculated. Each relaxation kept its starting symmetry, so a lower form with less would have been missed. Zero-point motion and the entropy of vibrations are left out.", "The values leave out spin–orbit coupling.", "The remaining notes are on the crystal's structure and ground state.", "r²SCAN can give a metal moments that are too large, or that the real one lacks, and can choose the wrong order."], "values": {"replaces": "Fe", "heat_of_solution_from_its_element_eV": -2.22, "chemical_potential_of_the_replaced_atom_for_that_heat_from_its_element_eV": -0.43, "heat_of_solution_at_saturation_eV": -0.01, "change_of_volume_Å3_per_solute_atom": 2.4, "solute_moment_μB": -0.5}, "structure": {"cell": {"a": 2.732, "c": 3.726}, "sites": [["Fe", "1a", 0, 0, 0], ["Pt", "1d", 0.5, 0.5, 0.5]], "relaxed_in": "r²SCAN", "starting_structure": "a measured one from the Crystallography Open Database"}, "ground_state": {"method": "r²SCAN", "program": "dft", "energy_above_hull_meV_per_atom": 0, "magnetic_order": "ferromagnetic"}, "notes_on_the_results": {"notes": ["Its heat of solution on Fe is −2.22 eV, counted from ω-Ti (space group P6/mmm, lower in r²SCAN than its usual form), so dissolving it gives off heat. That is for the growth of the host that favours the solute most, with a chemical potential, counted from the element at 0 K, of −0.43 eV for Fe, in equilibrium with solid Fe₃Pt₅ from Alexandria. It would be −0.78 eV on Pt, in the growth that favours each. So those differences aren't site preferences. In a growth in which the host is poorest in Fe, the Ti prefers the site of Fe to that of Pt by 1.80 eV. In a growth in which the host is poorest in Pt, the Ti prefers the site of Fe to that of Pt by 1.08 eV. At saturation the heat on Fe is −0.01 eV, with chemical potentials, counted from the elements at 0 K, of −1.85 eV for Ti and −0.07 eV for Fe, in equilibrium with solid Fe₃Pt from Alexandria and solid TiPt₃ from the Materials Project. That heat depends on how stable solid Fe₃Pt really is, for which only a predicted structure was used. With little or no cost even then, it may dissolve far beyond the dilute limit, or form a compound that isn't listed.", "Relaxing moves the nearest atoms: 8 Pt by 0.02 Å inwards on average; 4 Fe by 0.10 Å outwards on average. By the cell's stress and the host's bulk modulus, each atom of Ti would swell the crystal by 2.4 Å³, or 17% of a mean atom's volume. The Ti has a moment of 0.45 μB, against the host's. It changes the crystal's net moment by −4.59 μB."]}, "run_times": {"this_property": ["Choice of a supercell: 3 s on 16 vCPUs (Intel Xeon).", "r²SCAN single point, 3 runs (2 atoms, 6,144 k-points, spin-polarised): 12 to 16 s each on 4 vCPUs (AMD EPYC), summing to 43 s.", "r²SCAN single point, 6 runs (64 atoms, spin-polarised): from 37 s (16 k-points) to 3.5 min (192 k-points) on 16 vCPUs (AMD EPYC), summing to 14 min.", "r²SCAN relaxation in a fixed cell, 4 runs (64 atoms, 16 k-points, spin-polarised): from 54 s (4 steps) to 1.8 min (8 steps) on 16 vCPUs (AMD EPYC), summing to 5.2 min.", "r²SCAN single point, 2 runs (64 atoms, 16 k-points, spin-polarised): 2.6 to 2.8 min each on 16 vCPUs (AMD EPYC).", "Together these used 6.6 vCPU-hours.", "Its runs, timed or not, include those on the perfect crystal, but not any shared ones behind its elements' energies and its competing phases."]}}